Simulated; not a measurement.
{"title": "Li dissolved in Ir", "series": ["Guests in Ir, on the host's site", "Li in elemental metals, on the host's site"], "method": "Plane-wave PAW DFT in our DFT code, in a neutral periodic cell of the ideal crystal, of fixed size, at 0 K, with no zero-point energy or spin–orbit coupling. The learned potential PET-OMat-S 1.0 proposed starting structures, and gives none of the values. r²SCAN relaxed them with quicker settings: a 2×2×2 k-mesh, a smearing of 0.2 eV, coarser grids, larger cores for a host's late metals, and plane waves that fade out around 390 eV. r²SCAN's energies are single points at those structures, on a 6×6×6 mesh (interpolated from a coarser one) with that cutoff at 570 eV and a search for lower electronic and magnetic states, and are extrapolated from a smearing of 0.1 eV to none. PBEsol, RPBE and optB86b-vdW gave single points on the coarse mesh, with spin only where r²SCAN has moments and with those structures stretched to each one's own lattice, and take r²SCAN's correction for the mesh.", "definitions": "A solution energy is that of putting one guest atom in the crystal, and is positive where that costs energy. The guest comes from body-centred cubic Li. A removed host atom joins the host. A relaxation volume is by how much the defect would swell a free crystal, from the cell's pressure. The strain energy is roughly what that swelling would take off the solution energy, and hasn't been taken off. A route's highest saddle includes the making of any vacancy, and so is its activation energy in equilibrium, along its easiest direction. Routes and sites that aren't listed aren't compared, and may be lower.", "known_errors": "These solution energies haven't been checked against measurements. In metals, solutes' activation energies by vacancies were on average 6% off the measured ones, and their differences 74%. That misses our mark for the differences. In tests, a final mesh 1.6 times as dense moved 9 solution energies by 0.03 eV on average (0.9% of their size, and 0.06 eV at most). Cells of twice the size moved 15 solution energies by 0.05 eV on average (1.4% of their size, and 0.19 eV at most). VASP in our DFT code's place moved 9 solution energies by 0.01 eV on average (0.3% of their size, and 0.03 eV at most).", "host": {"name": "Ir", "structure": "face-centred cubic", "space_group": "Fm-3m (225)", "r²SCAN lattice constants, Å": [3.845, 3.845, 3.845], "r²SCAN bulk modulus, GPa": 377, "supercell": "108 sites, at least 11.53 Å from their images"}, "sites": {"on the Ir site": {"solution energy, eV": {"r²SCAN": -0.45, "PBEsol": -0.31, "RPBE": -0.46, "optB86b-vdW": -0.38}, "agreement": "r²SCAN, PBEsol, RPBE and optB86b-vdW put it from -0.46 to -0.31 eV, a spread of 33% of r²SCAN's value.", "in r²SCAN": {"guest's nearest atoms' distances, Å": {"Ir": [2.7, 2.7, 2.7, 2.71, 2.71, 2.71, 2.71, 2.71, 2.71, 2.71, 2.71, 2.71]}, "guest's Bader charge, e": 0.85, "guest's Bader volume, Å³": 2.8, "guest's moment, μB": 0.0, "relaxation volume, Å³": -2.6, "those distances in the perfect crystal, Å": {"Ir": [2.72, 2.72, 2.72, 2.72, 2.72, 2.72, 2.72, 2.72, 2.72, 2.72, 2.72, 2.72]}, "guest's distance from the site, Å": 0.0, "largest move of a host atom, Å": 0.02, "strain energy of the fixed cell, eV": 0.01, "atoms around the guest (x y z from it, Å)": "Ir 1.91 0.00 1.91; Ir 1.91 1.91 0.00; Ir 0.00 1.91 1.91; Ir 1.91 -1.91 0.00; Ir 1.91 0.00 -1.92; Ir 0.00 -1.91 1.91; Ir 0.00 1.91 -1.91; Ir -1.92 0.00 1.91; Ir -1.92 1.91 0.00; Ir -1.91 -1.91 0.00; Ir 0.00 -1.91 -1.91; Ir -1.91 0.00 -1.91"}}}, "compared": {"each route's highest saddle over the guest on its lowest site, eV": {"by vacancies": {"r²SCAN": 4.12, "PBEsol": 4.44, "RPBE": 3.8, "optB86b-vdW": 4.13}}}, "run_times": ["r²SCAN relaxation of the perfect supercell, in our DFT code (108 atoms): 62 s on 16 vCPUs (AMD EPYC).", "r²SCAN single points at the full cutoff, on the fine mesh with a search for lower electronic states, and on the coarse mesh, in our DFT code, 2 runs (108 atoms): 1,034 to 1,957 s each on 16 vCPUs (AMD EPYC).", "single points in PBEsol, RPBE, optB86b-vdW, in our DFT code, 2 runs (108 atoms): 226 to 427 s each on 8 vCPUs (AMD EPYC).", "relaxations of a reference crystal or molecule in each functional, in our DFT code, 4 runs (1 to 2 atoms): 8 to 21 s each on 8 vCPUs (AMD EPYC).", "a search for single sites' forms with the learned potential PET-OMat-S 1.0, which only proposes structures (108 atoms): 71 s on 4 vCPUs (AMD EPYC).", "r²SCAN relaxations of one site, in our DFT code (108 atoms): 121 s on 8 vCPUs (AMD EPYC)."]}